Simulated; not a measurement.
{"formula": "AcScRuO6", "space_group": "P312", "property": "band gap", "method": {"name": "HSE06, without phonons or spin–orbit coupling", "program": "dft", "known_error": "In our one test on a magnet of a 4d or 5d metal HSE06's gap was about 2 eV wider than the measured one, and in 44 magnetic insulators of 3d metals it missed by 0.7 eV on average."}, "notes": ["The least direct gap is taken within one spin.", "HSE06's band edges were sought on its k-mesh, at points where the ground state's bands lie at or near their edges, and where its own levels pointed to a narrower gap. So a place that symmetry doesn't fix is usually taken from those bands, and is only rough.", "HSE06 with spin–orbit coupling isn't set up here for magnets.", "Spin–orbit coupling, which is left out, may change this gap.", "Coordinates of k are in the reciprocal axes of the conventional cell.", "The remaining notes are on the crystal's structure and ground state.", "Without a U, r²SCAN can turn an insulating oxide or halide with moments into a metal.", "The magnetic orders were compared without spin–orbit coupling, which is strong on Ru, and can change which is lowest.", "r²SCAN can give a metal moments that are too large, or that the real one lacks, and can choose the wrong order."], "caution": "Some of these results are doubtful; see the notes after them.", "values": {"band_gap_eV": 0.46, "gap_type": "indirect", "valence_top_at": "near k = (0.4, 0.2, 0)", "conduction_bottom_at": "Γ", "least_direct_gap_eV": 0.86, "least_direct_gap_at": "near k = (0, 0, 0.1)", "band_gap_with_spin_orbit_eV": null}, "structure": {"cell": {"a": 5.303, "c": 5.307}, "sites": [["Sc", "1a", 0, 0, 0], ["Ac", "1d", "1/3", "2/3", 0.5], ["Ru", "1e", "2/3", "1/3", 0], ["O", "6l", 0.3575, 0.0515, 0.7935]], "relaxed_in": "r²SCAN", "starting_structure": "a calculated one from the Alexandria database"}, "ground_state": {"method": "r²SCAN", "program": "dft", "energy_above_hull_meV_per_atom": 55, "band_gap_eV": 0.0, "band_gap_with_spin_orbit_eV": 0.0, "magnetic_order": "ferromagnetic"}, "notes_on_the_results": {"notes": ["Both edges belong to the majority spin.", "HSE06's state is the lower of two that were found with the d or f orbitals filled differently, by 18 meV per atom.", "HSE06 can hold up moments and open a false gap in a compound of a 4d or 5d metal that is really a metal, as many ruthenates and molybdates are.", "The remaining notes are on the crystal's structure and ground state.", "The Ru ions lie on a symmetry axis and, by a rough count from the net moment, may have their d level partly filled. Uniform strains that split it led to no clearly lower state, but no run started from a Jahn–Teller distortion that alternates from ion to ion. So r²SCAN could have missed a gap that needs such a distortion, or an order of the orbitals or charges."]}, "run_times": {"this_property": ["HSE06 single point with band energies (9 atoms, 5×5×5 k-mesh, bands at 10 k-points, spin-polarised): 11 min on 16 vCPUs (Intel Xeon).", "PBEsol+U single point, 6 runs (9 atoms, 3×3×3 k-mesh, spin-polarised): 11 to 22 s each on 4 vCPUs (Intel Xeon), summing to 1.7 min.", "PBEsol+U search for the lowest filling of the orbitals (9 atoms, 3×3×3 k-mesh, spin-polarised, light settings): 28 s on 4 vCPUs (Intel Xeon).", "HSE06 single point with band energies, 3 runs (9 atoms, 5×5×5 k-mesh, spin-polarised): from 2.1 min (bands at 10 k-points) to 3.0 min (bands at 20 k-points) on 16 vCPUs (Intel Xeon), summing to 7.6 min.", "Together these used 5.2 vCPU-hours."]}}